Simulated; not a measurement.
{"material": "amorphous SiO₂/largely crystalline HfO₂ with an oxide layer of 75% Al and 25% Ba", "family": "dipole layers between amorphous silica and largely crystalline hafnia", "design": {"dopant": "Ba", "codopant": "Al", "share": 75}, "added_cations_1e14_per_cm2": {"Al": 5.44, "Ba": 1.81}, "method": "Learned potentials made this structure. NEP89 quenched the two films, and PET-MAD relaxed them, and then, with every mass set to 25 u, melted the middle of the stack at 5000 K, held it at 3200 K for 4.5 ps, cooled it to 1400 K in 9 ps and then to 100 K, and relaxed it. r²SCAN at 500 eV (PAW, Γ point, dipole correction) then relaxed it for up to 12 steps, towards 0.12 eV/Å. Atoms tagged 0 stayed where the potentials put them, and those tagged 2 moved as one body. The undoped stacks' and crystalline oxides' values were calculated beforehand in the DFT code, with the same PAW files. A threshold shift is the vacuum step of a blank, which is the same stack with a layer of HfO₂, less this stack's.", "check_against_measurements": "This method missed its check: for six elements, differences between mean shifts were 0.32 V off, where 0.25 was allowed and predicting no change gives 0.44. That supports a large change's direction, and not its size. The other quantities are unchecked. Measured with Al alone, in other stacks: +40 mV for each 10¹⁴/cm² (Suarez-Segovia et al., IEEE Electron Device Letters), and +0.12 V for 0.56 nm of its oxide (Zheng et al., IEEE Transactions on Electron Devices, 2022). No measured shift was compared for Ba.", "limits": "There is no silicon channel, gate metal or fixed charge, and the layer was put at the interface by hand. The potentials have no explicit long-range electrostatics. PET-MAD's energies favour large dipoles more than r²SCAN's do, so it probably exaggerates differences between layers. The slab's free faces can set its gap. The melt's height is fixed by an assumed volume for each oxide, which the added thickness mostly repeats.", "note": "This is one small glass. Its step scatters from glass to glass by 0.6 to 1.2 V, depending on the layer, so only the mean of many is a prediction. A state's shares are as the DFT code divides it among the atoms, and another division would give other shares.", "zero_of_the_shifts": "The blank only adds HfO₂ to HfO₂, which should shift nothing, yet its vacuum step lies 0.26 ± 0.05 V from that of the stack with no layer, for an unknown cause. So the zero of these shifts is unsure by about that much, and those from the blank were mostly more negative than the measured ones.", "threshold_shift_of_all_cells_V": {"mean": -0.43, "standard_error": 0.08, "cells": 127, "mean_from_the_stack_with_no_layer": -0.165}, "r2SCAN": {"vacuum_step_hafnia_less_silica_eV": -0.861, "slab_gap_eV": 4.19, "highest_filled_state_shares": {"O": 0.94, "Si": 0.0, "Hf": 0.06, "Al": 0.0, "Ba": 0.0}, "lowest_empty_state_shares": {"O": 0.6, "Si": 0.1, "Hf": 0.21, "Al": 0.04, "Ba": 0.05}, "threshold_shift_V": -1.142, "largest_force_left_eV_per_angstrom": 0.115, "dopants": {"Al": {"effective_coordination_number": 4.47, "oxygen_bond_angstrom": 1.829, "share_of_its_oxygens_on_Si": 0.67, "share_of_its_oxygens_on_Hf": 0.38}, "Ba": {"effective_coordination_number": 7.24, "oxygen_bond_angstrom": 2.881, "share_of_its_oxygens_on_Si": 0.68, "share_of_its_oxygens_on_Hf": 0.47}}, "Si_O_Si_bridges": 40, "oxygens_on_one_Si": 16, "O_O_bonds": 0}, "structure_from_the_learned_potentials": {"cell_angstrom": [10.5, 10.5, 29.0], "elements": "O O Si O Si Si Si O O O O Si O O O O O O O Si O Si O Si O Si Si O O Si O Si O O O O O Si O O Si O Si Si O O Si O O O O Si Si O O O Si O Si O O O O O O O O Si O Si Si O Hf O O Hf O Hf O O Hf O Hf O O O O O Hf Hf O O Hf O O O O Hf O O Hf O O O O O O O Hf Hf O O O O Hf O Hf O Hf Hf O O Hf Hf Hf O O Hf O O Hf O Hf O O O O Hf O Hf O O O O O O Al O Ba O Al Al Al O O O Al O O Al O Ba O", "tags": "0111000110110110100101010110110110111100010001011111101100011000100111012211111112222121122112112121121111221221212222211222112122222111221121211111111111111111111", "positions_angstrom": [[1.367, 3.552, 9.052], [0.092, 5.009, 11.136], [6.997, 4.697, 9.565], [4.254, 3.344, 12.526], [2.68, 0.043, 7.257], [1.785, 3.06, 7.555], [7.221, 2.867, 5.94], [3.773, 8.34, 10.714], [8.88, 9.064, 10.963], [1.906, 1.447, 7.488], [6.386, 9.817, 11.598], [3.815, 7.714, 12.178], [5.672, 4.278, 8.644], [4.815, 10.043, 14.019], [3.349, 4.89, 14.447], [3.459, 10.0, 8.603], [1.667, 0.272, 14.207], [0.466, 3.497, 6.63], [2.461, 7.602, 8.582], [2.465, 0.955, 15.486], [6.526, 1.433, 5.539], [4.398, 9.241, 15.432], [8.234, 2.994, 7.293], [7.646, 10.037, 10.567], [9.153, 5.465, 6.563], [4.207, 4.881, 13.059], [8.493, 2.554, 10.987], [6.089, 9.77, 6.773], [8.088, 1.021, 10.853], [6.022, 9.316, 13.091], [8.081, 5.749, 8.881], [10.489, 8.94, 10.899], [10.112, 2.518, 10.792], [5.876, 3.805, 6.153], [10.463, 3.471, 15.243], [3.548, 6.11, 12.185], [6.636, 5.242, 11.048], [0.741, 3.627, 10.532], [10.291, 7.312, 7.876], [7.688, 7.738, 7.351], [4.943, 3.433, 7.464], [3.02, 9.924, 15.997], [8.811, 6.591, 7.684], [9.366, 3.856, 6.41], [3.839, 0.305, 6.109], [0.276, 7.497, 11.632], [5.399, 0.698, 6.505], [2.089, 3.313, 11.319], [8.764, 6.117, 12.935], [5.704, 5.267, 13.588], [1.95, 2.812, 13.808], [10.343, 6.084, 12.336], [8.97, 3.979, 15.625], [5.242, 8.067, 8.563], [7.828, 3.334, 9.771], [0.706, 5.72, 13.695], [3.756, 8.474, 9.134], [8.5, 3.417, 5.021], [6.584, 8.789, 7.94], [3.013, 0.934, 12.17], [2.736, 8.7, 12.963], [1.533, 9.385, 6.96], [3.312, 3.668, 7.254], [7.314, 9.8, 8.989], [7.238, 9.499, 14.121], [0.505, 9.265, 9.353], [5.182, 1.82, 7.696], [2.077, 10.214, 12.743], [7.99, 3.191, 12.378], [2.816, 2.528, 12.485], [1.046, 8.33, 8.139], [0.771, 10.031, 11.82], [8.665, 9.541, 22.445], [5.167, 0.477, 23.972], [8.744, 9.294, 20.25], [1.462, 0.066, 18.694], [0.356, 6.431, 18.589], [5.176, 5.302, 18.668], [10.428, 9.194, 18.157], [3.335, 6.155, 18.336], [10.297, 2.659, 19.924], [10.412, 5.409, 22.163], [1.661, 4.29, 22.449], [3.415, 0.153, 22.16], [3.413, 5.401, 22.154], [8.584, 1.506, 20.092], [10.415, 0.158, 22.152], [6.952, 3.97, 18.444], [7.641, 8.828, 16.025], [6.915, 6.877, 23.545], [1.663, 0.475, 23.973], [9.068, 5.403, 16.435], [5.316, 10.382, 18.623], [1.66, 2.918, 23.923], [5.537, 9.735, 16.479], [6.836, 1.158, 18.254], [5.16, 2.919, 23.927], [8.572, 5.282, 18.542], [3.413, 2.875, 21.967], [5.459, 9.294, 20.203], [6.859, 2.594, 19.868], [8.662, 5.729, 23.979], [5.382, 6.552, 20.148], [1.683, 4.066, 20.231], [1.476, 9.271, 20.213], [1.578, 1.531, 20.046], [10.414, 8.132, 21.966], [6.914, 8.13, 21.962], [6.864, 7.751, 19.855], [10.415, 6.879, 23.551], [5.164, 5.728, 23.968], [6.923, 6.413, 18.156], [10.415, 2.882, 21.965], [3.687, 2.064, 15.638], [3.415, 6.874, 23.542], [3.414, 8.127, 21.958], [10.416, 1.626, 23.547], [6.916, 0.158, 22.155], [6.915, 1.624, 23.55], [3.452, 2.452, 19.888], [10.247, 1.258, 18.322], [8.665, 0.476, 23.973], [1.664, 9.541, 22.444], [3.414, 1.624, 23.551], [10.351, 7.998, 19.833], [5.054, 3.919, 20.256], [8.664, 8.171, 23.918], [1.776, 5.014, 18.424], [5.163, 8.169, 23.916], [8.666, 2.917, 23.92], [5.164, 4.286, 22.448], [6.915, 5.405, 22.157], [8.664, 4.293, 22.45], [3.4, 0.493, 18.481], [6.839, 6.95, 15.326], [8.764, 4.068, 20.266], [1.666, 8.169, 23.917], [5.166, 9.54, 22.444], [5.164, 1.422, 20.049], [8.588, 0.031, 18.552], [1.666, 5.728, 23.974], [10.456, 3.726, 18.14], [6.909, 2.879, 21.969], [9.247, 7.806, 15.374], [5.023, 4.87, 16.435], [8.608, 2.675, 16.49], [3.582, 3.816, 16.29], [7.179, 9.002, 18.171], [1.202, 7.662, 15.877], [5.304, 7.88, 12.812], [10.398, 2.37, 16.86], [1.46, 4.332, 14.582], [7.348, 4.83, 12.634], [8.538, 10.484, 16.481], [1.938, 4.608, 16.35], [3.466, 3.477, 18.13], [5.29, 6.152, 15.23], [1.33, 1.328, 16.569], [7.903, 4.487, 14.537], [8.419, 6.327, 14.856], [4.214, 7.635, 15.369], [6.57, 1.647, 15.318], [8.688, 6.733, 19.958]]}, "structure_after_r2SCAN": {"cell_angstrom": [10.5, 10.5, 29.0], "elements": "O O Si O Si Si Si O O O O Si O O O O O O O Si O Si O Si O Si Si O O Si O Si O O O O O Si O O Si O Si Si O O Si O O O O Si Si O O O Si O Si O O O O O O O O Si O Si Si O Hf O O Hf O Hf O O Hf O Hf O O O O O Hf Hf O O Hf O O O O Hf O O Hf O O O O O O O Hf Hf O O O O Hf O Hf O Hf Hf O O Hf Hf Hf O O Hf O O Hf O Hf O O O O Hf O Hf O O O O O O Al O Ba O Al Al Al O O O Al O O Al O Ba O", "tags": "0111000110110110100101010110110110111100010001011111101100011000100111012211111112222121122112112121121111221221212222211222112122222111221121211111111111111111111", "positions_angstrom": [[1.367, 3.552, 9.052], [0.148, 4.964, 11.048], [7.017, 4.677, 9.546], [4.399, 3.34, 12.224], [2.68, 0.043, 7.257], [1.785, 3.06, 7.555], [7.221, 2.867, 5.94], [3.835, 8.449, 10.707], [8.95, 9.072, 10.98], [1.906, 1.447, 7.488], [6.423, 9.768, 11.545], [3.968, 7.675, 12.095], [5.672, 4.278, 8.644], [4.984, 10.003, 13.974], [3.552, 5.002, 14.124], [3.459, 10.0, 8.603], [1.953, 0.189, 14.157], [0.466, 3.497, 6.63], [2.461, 7.602, 8.582], [2.868, 1.098, 15.247], [6.526, 1.433, 5.539], [4.64, 9.244, 15.428], [8.234, 2.994, 7.293], [7.692, 10.002, 10.553], [9.153, 5.465, 6.563], [4.446, 4.878, 12.786], [8.514, 2.513, 10.927], [6.089, 9.77, 6.773], [8.08, 0.996, 10.839], [6.156, 9.263, 13.05], [8.081, 5.749, 8.881], [10.557, 8.926, 10.905], [10.12, 2.449, 10.707], [5.876, 3.805, 6.153], [10.865, 3.486, 15.037], [3.82, 6.079, 11.853], [6.71, 5.213, 11.032], [0.764, 3.551, 10.538], [10.291, 7.312, 7.876], [7.688, 7.738, 7.351], [4.943, 3.433, 7.464], [3.312, 10.014, 15.98], [8.811, 6.591, 7.684], [9.366, 3.856, 6.41], [3.839, 0.305, 6.109], [0.386, 7.455, 11.538], [5.399, 0.698, 6.505], [1.988, 3.182, 11.494], [8.937, 6.079, 12.839], [5.911, 5.204, 13.456], [2.485, 2.597, 13.933], [10.51, 6.038, 12.262], [9.366, 3.961, 15.458], [5.242, 8.067, 8.563], [7.834, 3.303, 9.726], [0.945, 5.644, 13.546], [3.756, 8.474, 9.134], [8.5, 3.417, 5.021], [6.584, 8.789, 7.94], [3.196, 0.831, 12.043], [2.867, 8.583, 12.939], [1.533, 9.385, 6.96], [3.312, 3.668, 7.254], [7.314, 9.8, 8.989], [7.429, 9.462, 13.999], [0.505, 9.265, 9.353], [5.182, 1.82, 7.696], [2.261, 10.12, 12.685], [8.061, 3.146, 12.332], [3.045, 2.419, 12.404], [1.046, 8.33, 8.139], [0.899, 9.967, 11.832], [9.236, 9.512, 22.252], [5.738, 0.447, 23.779], [9.304, 9.291, 20.035], [2.016, 0.076, 18.446], [0.912, 6.455, 18.362], [5.707, 5.28, 18.502], [10.957, 9.191, 17.918], [3.867, 6.124, 18.213], [10.834, 2.639, 19.738], [10.983, 5.379, 21.97], [2.231, 4.26, 22.256], [3.986, 0.124, 21.967], [3.984, 5.371, 21.961], [9.13, 1.483, 19.889], [10.986, 0.129, 21.959], [7.492, 3.967, 18.248], [7.927, 8.785, 15.901], [7.486, 6.847, 23.352], [2.234, 0.446, 23.78], [9.498, 5.394, 16.244], [5.851, 10.377, 18.505], [2.231, 2.888, 23.73], [5.874, 9.672, 16.396], [7.352, 1.154, 18.078], [5.73, 2.889, 23.734], [9.102, 5.273, 18.374], [3.983, 2.845, 21.774], [5.985, 9.241, 20.048], [7.409, 2.585, 19.68], [9.233, 5.699, 23.786], [5.95, 6.492, 19.994], [2.192, 4.054, 20.055], [2.017, 9.283, 19.978], [2.094, 1.512, 19.834], [10.984, 8.102, 21.773], [7.484, 8.1, 21.769], [7.401, 7.72, 19.684], [10.985, 6.849, 23.358], [5.735, 5.698, 23.775], [7.447, 6.419, 17.955], [10.986, 2.853, 21.772], [4.268, 1.991, 15.534], [3.986, 6.844, 23.348], [3.985, 8.097, 21.765], [10.986, 1.596, 23.354], [7.486, 0.128, 21.962], [7.486, 1.594, 23.357], [4.01, 2.364, 19.749], [10.764, 1.25, 18.109], [9.236, 0.446, 23.78], [2.235, 9.511, 22.251], [3.985, 1.594, 23.358], [10.903, 8.016, 19.626], [5.619, 3.876, 20.069], [9.234, 8.141, 23.725], [2.302, 5.008, 18.268], [5.734, 8.139, 23.723], [9.237, 2.888, 23.727], [5.734, 4.256, 22.255], [7.486, 5.375, 21.964], [9.235, 4.263, 22.257], [3.961, 0.555, 18.387], [7.075, 6.916, 15.162], [9.292, 4.05, 20.087], [2.237, 8.139, 23.724], [5.736, 9.51, 22.251], [5.75, 1.38, 19.95], [9.112, 0.021, 18.332], [2.237, 5.698, 23.781], [10.92, 3.757, 17.972], [7.48, 2.849, 21.776], [9.501, 7.771, 15.188], [5.386, 4.818, 16.232], [9.077, 2.648, 16.335], [4.064, 3.65, 16.265], [7.649, 9.006, 18.02], [1.449, 7.743, 15.723], [5.439, 7.819, 12.772], [10.868, 2.428, 16.7], [1.882, 4.324, 14.47], [7.521, 4.812, 12.583], [8.929, 10.416, 16.255], [2.443, 4.469, 16.218], [4.001, 3.435, 18.038], [5.501, 6.145, 15.072], [1.856, 1.536, 16.415], [8.194, 4.436, 14.462], [8.662, 6.284, 14.752], [4.448, 7.636, 15.345], [7.042, 1.604, 15.115], [9.247, 6.731, 19.754]]}, "run_times": ["melt and quench of 2 cells with the learned potential PET-MAD, 64 runs (163 atoms): 2,420 to 5,878 s each on 4 vCPUs (AMD EPYC, Intel Xeon).", "r²SCAN relaxation, 127 runs (163 atoms): 106 to 1,000 s each on 16 vCPUs (AMD EPYC, Intel Xeon).", "HSE06 single point, 4 runs (163 atoms): 404 to 1,352 s each on 16 vCPUs (AMD EPYC, Intel Xeon)."]}